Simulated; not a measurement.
{"formula": "CaCrO4", "space_group": "Cmcm", "property": "Seebeck coefficient against doping and temperature", "of": {"carriers": "holes"}, "method": {"name": "Boltzmann equation at a constant relaxation time, on r²SCAN's bands with spin–orbit coupling", "program": "The DFT code and BoltzTraP2 26.3.1", "known_error": "In our only tests with gaps over 1 eV in r²SCAN, on three oxides and TiCoSb, whose gaps reach 2.2 eV, it fell short of all 14 measured coefficients, typically by a third."}, "notes": ["BoltzTraP2 interpolated the bands from 98 k-points that symmetry leaves distinct, and misses further points near the edges by about 1 meV.", "Each mass is that of one parabolic band with as many holes and the same conductivity or Seebeck coefficient.", "While one sign of carrier conducts, the coefficient depends on how the relaxation time changes with energy, and not on its length. The second set of values has scattering in proportion to the density of states, which in doped crystals missed measurements by more, nearly always falling short, and sometimes had the wrong sign.", "Doping only moves the Fermi level in the static crystal's bands, which is crude at 10²¹ per cm³. Phonon drag and polarons are left out, and whether the crystal can be so doped or so heated isn't calculated.", "The remaining notes are on the crystal's structure and ground state.", "In a chromate or an alkali metal's vanadate, the gap in r²SCAN can be too wide, as four were by 15 to 23% in our tests."], "caution": "Some of these results are doubtful; see the notes after them.", "structure": {"cell": {"a": 5.674, "b": 8.735, "c": 7.357}, "sites": [["Ca", "4a", 0, 0, 0], ["Cr", "4c", 0, 0.3657, 0.25], ["O", "8f", 0, 0.2611, 0.0689], ["O", "8g", 0.2416, 0.474, 0.25]], "relaxed_in": "r²SCAN", "starting_structure": "a guess, made by putting other elements into another crystal's structure, and relaxing or resizing it with learned potentials"}, "values": {"net_doping_per_cm3": [1e+18, 1e+19, 1e+20, 1e+21], "seebeck_coefficient_microvolt_per_K": {"300 K": [699, 501, 304, 118], "600 K": [769, 571, 373, 179], "900 K": [810, 612, 413, 217]}, "seebeck_coefficient_with_scattering_by_density_of_states_microvolt_per_K": {"300 K": [670, 471, 275, 95], "600 K": [739, 540, 342, 149], "900 K": [775, 577, 378, 181]}, "seebeck_coefficient_by_axis_microvolt_per_K": {"a": {"300 K": [697, 499, 301, 117], "600 K": [767, 569, 371, 177], "900 K": [806, 607, 409, 212]}, "b": {"300 K": [710, 512, 314, 128], "600 K": [775, 577, 379, 182], "900 K": [812, 613, 415, 217]}, "c": {"300 K": [696, 498, 299, 98], "600 K": [776, 578, 381, 198], "900 K": [878, 680, 483, 300]}}, "conductivity_over_relaxation_time_1e18_per_ohm_m_s": {"300 K": [0.011, 0.11, 1.1, 10], "600 K": [0.0097, 0.097, 0.96, 9.1], "900 K": [0.0079, 0.079, 0.78, 7.3]}, "conductivity_over_relaxation_time_by_axis_1e18_per_ohm_m_s": {"a": {"300 K": [0.026, 0.26, 2.6, 24], "600 K": [0.022, 0.22, 2.2, 21], "900 K": [0.018, 0.18, 1.8, 16]}, "b": {"300 K": [0.0064, 0.064, 0.64, 6.4], "600 K": [0.006, 0.06, 0.59, 5.7], "900 K": [0.0049, 0.049, 0.49, 4.6]}, "c": {"300 K": [0.0013, 0.013, 0.12, 1.1], "600 K": [0.001, 0.01, 0.1, 0.93], "900 K": [0.00099, 0.0099, 0.098, 0.97]}}, "fermi_level_below_the_valence_band_top_eV": {"300 K": [-0.15, -0.09, -0.03, 0.05], "600 K": [-0.35, -0.24, -0.11, 0.02], "900 K": [-0.58, -0.4, -0.22, -0.03]}, "conductivity_mass_in_electron_masses": {"300 K": [2.5, 2.5, 2.5, 2.7], "600 K": [2.9, 2.9, 2.9, 3.1], "900 K": [3.6, 3.6, 3.6, 3.8]}, "seebeck_mass_in_electron_masses": {"300 K": [4.9, 4.9, 4.9, 4.4], "600 K": [4.2, 4.2, 4.2, 4.0], "900 K": [3.9, 3.9, 3.9, 3.7]}, "highest_power_factor_over_relaxation_time_1e10_W_per_m_K2_s": {"300 K": 16, "600 K": 29, "900 K": 35}, "doping_at_that_power_factor_per_cm3": {"300 K": 5e+20, "600 K": 1e+21, "900 K": 1e+21}, "seebeck_coefficient_at_that_power_factor_microvolt_per_K": {"300 K": 164, "600 K": 179, "900 K": 217}, "gap_of_these_bands_eV": 3.04}, "ground_state": {"method": "r²SCAN", "program": "dft", "energy_above_hull_meV_per_atom": 41, "magnetic_order": "none"}, "notes_on_the_results": {"notes": ["The bands have a gap of 3.04 eV, against a gap of 3.04 eV without spin–orbit coupling.", "Within 0.3 eV of their top, the valence bands have maxima at the zone-boundary point k = (0, 0, 0.5) (one valley, shared by 2 bands), at the zone-boundary point k = (0.5, 0.5, 0) (2 valleys, 0.28 eV lower) and at Γ (one valley, 0.29 eV lower). Here k is in the reciprocal axes of the conventional cell. Valleys with a barrier of under 15 meV between them count as one.", "The values without an axis are for grains of all orientations side by side. It can conduct under 5% as well along c as it does at best, so the coefficient there is of little use.", "The highest power factor is sought among the dopings of 10¹⁷ to 10²¹ per cm³ that give the coefficient the carriers' own sign, and leave the Fermi level within 0.5 eV of the gap. At 600 and 900 K it is still rising at one of those limits.", "The remaining notes are on the crystal's structure and ground state.", "The crystal lies 41 meV per atom above another structure of this formula, a measured one (COD 1010939) in space group I4_1/amd."]}, "run_times": {"this_property": ["r²SCAN+SOC single point with band energies, 2 runs (12 atoms, 48 k-points): 13 s (bands at 48 k-points) and 22 s (bands at 70 k-points) on 16 vCPUs (Intel Xeon).", "BoltzTraP2, band interpolation and Boltzmann transport (12 atoms, 11 bands, 98 irreducible k-points): 6 s on 4 vCPUs (AMD EPYC).", "BoltzTraP2, band interpolation and search for valleys (12 atoms, 11 bands, 98 irreducible k-points): 4 s on 4 vCPUs (AMD EPYC).", "Together these used 10 vCPU-minutes."]}}